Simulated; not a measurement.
{"formula": "SmNi2Sb2", "space_group": "P4/nmm", "property": "electric field gradients and quadrupole couplings", "method": {"name": "r²SCAN", "program": "our DFT code", "known_error": "In our tests on 74 crystals, 83 quadrupole couplings of various elements lay typically 10% from the measured ones, and within 25% four times in five, though small ones can be far off."}, "notes": ["The gradients are for atoms at rest. Vzz is the tensor's principal value of largest size. A coupling is the size of eQVzz/h, for the isotope's tabulated quadrupole moment Q (Stone, IAEA, INDC(NDS)-0833, 2021). A site's number counts its element's sites in the structure's order.", "Spin–orbit coupling is left out, which can move the gradients at and beside Sb. In our tests it moved some heavy elements' by next to nothing, and Bi's in Bi₂Se₃ by over half.", "In our tests on five metals of lanthanides with 4f in the core, each relaxed in both codes, our DFT code's and VASP's gradients at atoms other than the lanthanide and Pt differed by up to a quarter, and small ones and their asymmetries by more.", "Any hyperfine field from the 4f moments of Sm is left out.", "The remaining notes are on the crystal's structure and ground state.", "Sm is calculated as trivalent, with its 4f electrons held in the core, so their moment and levels are left out. Its PAW file is pslibrary's, regenerated with an added f projector that was set by agreement with VASP.", "The ground state's values with spin–orbit coupling are our DFT code's without it, plus the changes that VASP finds in r²SCAN, since our DFT code can't add it with our PAW files that hold 4f electrons in the core."], "caution": "Some of these results are doubtful; see the notes after them.", "structure": {"origin_choice": 2, "cell": {"a": 4.432, "c": 9.908}, "sites": [["Sm", "2c", 0.25, 0.25, 0.2378], ["Ni", "2a", 0.75, 0.25, 0], ["Ni", "2c", 0.25, 0.25, 0.6237], ["Sb", "2b", 0.75, 0.25, 0.5], ["Sb", "2c", 0.25, 0.25, 0.874]], "relaxed_in": "r²SCAN", "starting_structure": "a calculated one from the Materials Project"}, "values": {"sites": {"Sm": {"Vzz_1e21_V_per_m2": null}, "Ni1": {"Vzz_1e21_V_per_m2": -0.78, "asymmetry": 0.0, "isotope": "61Ni", "quadrupole_coupling_size_MHz": 3.07, "highest_NQR_line_MHz": 1.53}, "Ni2": {"Vzz_1e21_V_per_m2": -0.53, "asymmetry": 0.0, "isotope": "61Ni", "quadrupole_coupling_size_MHz": 2.06, "highest_NQR_line_MHz": 1.03}, "Sb1": {"Vzz_1e21_V_per_m2": -17.6, "asymmetry": 0.0, "Vzz_axis": "along c", "isotope": "121Sb", "quadrupole_coupling_size_MHz": 231, "highest_NQR_line_MHz": 69.2}, "Sb2": {"Vzz_1e21_V_per_m2": -0.77, "asymmetry": 0.0, "Vzz_axis": "along c (towards a neighbouring Ni)", "isotope": "121Sb", "quadrupole_coupling_size_MHz": 10.1, "highest_NQR_line_MHz": 3.04}}}, "ground_state": {"method": "r²SCAN", "program": "our DFT code", "energy_above_hull_meV_per_atom": 26, "magnetic_order_without_4f_moments": "none"}, "notes_on_the_results": {"notes": ["In 10²¹ V/m², Vzz comes out as +1.4 (asymmetry 0.00) at Sm. That isn't given as a value, since the 4f electrons are frozen as a round shell, which leaves out their own gradient.", "By Löwdin's projections, Sb1's p orbital along the axis of Vzz holds 1.33 electrons, and the two across it 1.10 each on average; Sb2's p orbital along the axis of Vzz holds 1.26 electrons, and the two across it 1.27 each on average. These counts move charge from anions to cations, so they compare only between sites with like neighbours, and to about 0.03 electron. In our tests such counts followed large changes of a gradient, but not always those of about 10%.", "The gradient at Ni1 and Ni2 is less sure than the known error says. In our repeats of gradients over 0.3 × 10²¹ V/m² that passed our other checks, our DFT code's and VASP's sizes differed by over a quarter at 17 of 48 sites of Ni and 12 of 44 of Ir, against 4% of all others.", "At Ni1 and Ni2, a coarser mesh of k-points may change the gradient by up to a quarter, or by 0.04 × 10²¹ V/m² where it is small.", "The remaining notes are on the crystal's structure and ground state.", "Learned potentials relaxed some other structures of this formula and put them higher, and DFT didn't calculate them, so one may still be lower."]}, "run_times": {"this_property": ["Our DFT code, r²SCAN single point with electric field gradients (10 atoms, 2,028 k-points): 32 s on 16 vCPUs (AMD EPYC).", "Our DFT code, r²SCAN single point with electric field gradients (10 atoms, 968 k-points): 42 s on 4 vCPUs (AMD EPYC).", "Our DFT code, r²SCAN single point (10 atoms, 486 k-points): 43 s on 4 vCPUs (AMD EPYC).", "Together these used 14 vCPU-minutes."]}}